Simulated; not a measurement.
{"formula": "SrCuIn", "space_group": "C2/m", "property": "plasma frequency and Fermi velocity", "method": {"name": "r²SCAN", "program": "The DFT code and BoltzTraP2 26.3.1", "known_error": "In our tests on 28 metals, its plasma frequencies missed the measured ones by 13% in the median and were mostly too high, most of all in the magnets Fe and FeSn, at 1.7 and 2.6 times the measured."}, "notes": ["BoltzTraP2 interpolated the bands from 947 irreducible k-points. The sums over the Fermi surface are at 300 K, without spin–orbit coupling. The plasma frequency is Drude's, unscreened. All electrons are taken to have one mean free path λ, which isn't calculated. Correlations that make electrons heavier are left out."], "caution": "The crystal's structure or ground state is in some doubt; see the notes after the results.", "values": {"plasma_frequency_eV": 3.71, "rms_fermi_velocity_1e5_m_per_s": 5.27, "resistivity_times_mean_free_path_1e-16_ohm_m2": 20.6, "lowest_plasma_frequency_eV": 2.72, "highest_plasma_frequency_eV": 4.44, "resistivity_times_mean_free_path_along_best_axis_1e-16_ohm_m2": 14.6, "resistivity_times_mean_free_path_along_worst_axis_1e-16_ohm_m2": 32.9}, "structure": {"cell": {"a": 11.384, "b": 4.408, "c": 7.538, "beta": 125.88}, "sites": [["Sr", "4i", 0.0723, 0, 0.3125], ["Cu", "4i", 0.3739, 0, 0.3203], ["In", "4i", 0.2928, 0, 0.8973]], "relaxed_in": "r²SCAN", "starting_structure": "a calculated one from the Alexandria database"}, "ground_state": {"method": "r²SCAN", "program": "dft", "energy_above_hull_meV_per_atom": 74, "magnetic_order": "none"}, "notes_on_the_results": {"notes": ["The plasma frequency is 4.44 eV along b, 3.78 at 15° from the normal to the bc plane and 2.72 at 15° from c, with a root mean square of 3.71. On their own k-mesh, these sums have 0.48 states per eV and atom at the Fermi level.", "The resistivity times λ is 14.6 × 10⁻¹⁶ Ω m² along b, 21.4 at 15° from the normal to the bc plane and 32.9 at 15° from c, with a harmonic mean of 20.6.", "The remaining notes are on the crystal's structure and ground state.", "Another structure of this formula, one built by analogy with a form of SrAuIn, in space group Pnma, lies 7 meV per atom below the crystal."]}, "run_times": {"this_property": ["r²SCAN single point with band energies (6 atoms, 288 k-points, bands at 128 k-points): 19 s on 4 vCPUs (AMD EPYC).", "r²SCAN single point with band energies, 4 runs (6 atoms, 288 k-points): from 14 s (bands at 368 k-points) to 18 s (bands at 947 k-points) on 16 vCPUs (AMD EPYC), summing to 62 s.", "BoltzTraP2, band interpolation and Boltzmann transport, 3 runs (6 atoms, 5 bands): from 6 s (128 irreducible k-points) to 9 s (947 irreducible k-points) on 4 vCPUs (Intel Xeon), summing to 22 s.", "Together these used 19 vCPU-minutes."]}}